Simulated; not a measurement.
{"formula": "RbTl2ZrI8", "space_group": "P-1", "property": "electric field gradients and quadrupole couplings", "method": {"name": "r²SCAN+rVV10", "program": "dft", "known_error": "In our tests on 74 crystals, 83 quadrupole couplings of various elements lay typically 10% from the measured ones, and within 25% four times in five, though small ones can be far off."}, "notes": ["The gradients are for atoms at rest. Vzz is the tensor's principal value of largest size. A coupling is the size of eQVzz/h, for the isotope's tabulated quadrupole moment Q (Stone, IAEA, INDC(NDS)-0833, 2021). A site's number counts its element's sites in the structure's order.", "Spin–orbit coupling is left out, which can move the gradients at and beside Tl and I. In our tests it moved some heavy elements' by next to nothing, and Bi's in Bi₂Se₃ by over half.", "We haven't compared a gradient at Tl with measurement, so the known error doesn't cover it."], "caution": "Some of these results are doubtful; see the notes after them.", "values": {"sites": {"Rb": {"Vzz_1e21_V_per_m2": -1.05, "asymmetry": 0.17, "isotope": "87Rb", "quadrupole_coupling_size_MHz": 3.39, "highest_NQR_line_MHz": 1.7}, "Tl": {"Vzz_1e21_V_per_m2": -11.3, "asymmetry": 0.45}, "Zr": {"Vzz_1e21_V_per_m2": 2.02, "asymmetry": 0.75, "isotope": "91Zr", "quadrupole_coupling_size_MHz": 8.58, "highest_NQR_line_MHz": 2.37}, "I1": {"Vzz_1e21_V_per_m2": 18.0, "asymmetry": 0.2, "Vzz_axis": "towards a neighbouring Zr", "isotope": "127I", "quadrupole_coupling_size_MHz": 300, "highest_NQR_line_MHz": 89.2}, "I2": {"Vzz_1e21_V_per_m2": 17.2, "asymmetry": 0.28, "Vzz_axis": "towards a neighbouring Zr", "isotope": "127I", "quadrupole_coupling_size_MHz": 286, "highest_NQR_line_MHz": 84.7}, "I3": {"Vzz_1e21_V_per_m2": 65.1, "asymmetry": 0.19, "Vzz_axis": "along a (towards a neighbouring I)", "isotope": "127I", "quadrupole_coupling_size_MHz": 1083, "highest_NQR_line_MHz": 323}, "I4": {"Vzz_1e21_V_per_m2": 22.2, "asymmetry": 0.31, "Vzz_axis": "towards a neighbouring Zr", "isotope": "127I", "quadrupole_coupling_size_MHz": 369, "highest_NQR_line_MHz": 109}}}, "structure": {"cell": {"a": 6.546, "b": 7.849, "c": 9.882, "alpha": 90.02, "beta": 70.82, "gamma": 90.81}, "sites": [["Rb", "1a", 0, 0, 0], ["Tl", "2i", 0.3122, 0.5128, 0.3186], ["Zr", "1b", 0, 0, 0.5], ["I", "2i", 0.1889, 0.2559, 0.6288], ["I", "2i", 0.1768, 0.7498, 0.6367], ["I", "2i", 0.2495, 0.5004, -0.0051], ["I", "2i", 0.3702, 0.9943, 0.2414]], "relaxed_in": "r²SCAN+rVV10", "starting_structure": "a calculated one from the Alexandria database"}, "ground_state": {"method": "r²SCAN+rVV10", "program": "dft", "energy_above_hull_meV_per_atom": 30, "magnetic_order": "none"}, "notes_on_the_results": {"notes": ["By Löwdin's projections, I1's p orbital along the axis of Vzz holds 1.67 electrons, and the two across it 1.80 each on average; I3's p orbital along the axis of Vzz holds 1.45 electrons, and the two across it 1.86 each on average; I4's p orbital along the axis of Vzz holds 1.69 electrons, and the two across it 1.84 each on average. These counts move charge from anions to cations, so they compare only between sites with like neighbours, and to about 0.03 electron. In our tests such counts followed large changes of a gradient, but not always those of about 10%.", "At Rb, Tl and Zr, a coarser mesh of k-points may change the gradient by up to a quarter, or by 0.04 × 10²¹ V/m² where it is small.", "The remaining notes are on the crystal's structure and ground state.", "In our runs, under 1% of the halogen-rich crystals that began from a measured structure were metals without moments. So the real crystal may distort, split its valences or take moments, and have a gap, though HSE06 seldom opened one in such a metal's own structure."]}, "run_times": {"this_property": ["r²SCAN+rVV10 single point with electric field gradients, 2 runs (12 atoms): 57 s (224 k-points) and 69 s (432 k-points) on 16 vCPUs (Intel Xeon).", "r²SCAN+rVV10 single point (12 atoms, 224 k-points): 52 s on 16 vCPUs (Intel Xeon).", "Together these used 47 vCPU-minutes."]}}